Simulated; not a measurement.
{"formula": "Na2NpVO6", "space_group": "C2/m", "property": "magnetic ground state among collinear orders", "method": {"name": "r²SCAN", "program": "dft", "known_error": "On compounds of Ce, Yb and the actinides in our tests, it told rightly whether a magnet has a net moment or is an antiferromagnet in 29 of 41, and gave moments to 30 of 43 that have no magnetic order."}, "notes": ["The moments are spins alone, and a site's is that within a sphere whose radius is about 0.4 of its atom's shortest bond.", "A label such as O2 counts that element's sites, in the structure's order.", "The values with spin–orbit coupling rest on a further run, with no atom moved and the spins started along c. All the others leave it out. A small change in an actinide's spin doesn't show that the coupling matters little.", "A partly filled 5f shell has several states in r²SCAN, and a calculation can end in one that is up to 0.1 eV per atom above the lowest, with another gap and another ranking of the magnetic orders.", "The moments on neptunium are the spins alone, without the orbital moment, which opposes the spin and is usually as large or larger. The real moments on neptunium, and their order, may be quite different, or they may vanish.", "r²SCAN puts the filled 5f levels of neptunium too high and the empty ones too low, so the real gap may be much wider than r²SCAN's, as it was by 1.5 to 2 eV in our tests of three dioxides."], "caution": "Some of these results are doubtful; see the notes after them.", "values": {"magnetic_order": "antiferromagnetic", "kind_of_order_is_decided_in_this_method": false, "net_moment_μB_per_formula_unit": 0.0, "site_moments_μB": {"Np": [0.96, -0.96], "V": [0.71, -0.71], "O2": [0.04, -0.04]}, "with_spin_orbit": {"sizes_of_spin_moments_μB": {"Np": 0.9, "V": 0.71}}, "without_it_on_the_same_k_points": {"sizes_of_spin_moments_μB": {"Np": 0.96, "V": 0.71}}, "list_of_orders": [{"order": "the ground state's order (spins opposed in all of the Np–V pairs at 3.89 Å, half at 3.93 Å, half of the Np–Np pairs at 5.50 Å and all at 5.52 Å)", "energy_meV_per_magnetic_atom": -0.2}, {"order": "spins opposed in half of the Np–V pairs at 3.89 Å, half at 3.93 Å, none of the Np–Np pairs at 5.50 Å and all at 5.52 Å", "energy_meV_per_magnetic_atom": 0.0}, {"order": "parallel spins", "energy_meV_per_magnetic_atom": 0}, {"order": "Np opposed to V (spins opposed in all of the Np–V pairs at 3.89 Å, all at 3.93 Å, none of the Np–Np pairs at 5.50 Å and none at 5.52 Å)", "energy_meV_per_magnetic_atom": 3.2}]}, "structure": {"cell": {"a": 9.469, "b": 5.6, "c": 5.52, "beta": 124.77}, "sites": [["Na", "4i", 0.2524, 0, 0.7656], ["Np", "2a", 0, 0, 0], ["V", "2d", 0, 0.5, 0.5], ["O", "4i", 0.2731, 0, 0.3585], ["O", "8j", 0.046, 0.2513, 0.7948]], "relaxed_in": "r²SCAN", "starting_structure": "a calculated one from the Alexandria database"}, "ground_state": {"method": "r²SCAN", "program": "dft", "energy_above_hull_meV_per_atom": 114}, "notes_on_the_results": {"notes": ["By their coarse meshes of k-points, the list's energies can be several meV off.", "The magnetic order is undecided, since the lowest states are too close to rank with confidence. One of them has a net moment of 2.0 μB per formula unit, and the values are for another. Spins are opposed in all of the Np–V pairs at 3.89 Å and in half at 3.93 Å. The spins form alternating (111) layers, 2.8 Å apart. The pairs that O bridges at over 140° are Np–O–V at 3.89 Å (153°), all opposed; and Np–O–V at 3.93 Å (159°), half opposed.", "This is the lowest state found from ten collinear starts. The list's distances and energies, per Np or V atom, are from rougher runs with fewer k-points, on the structure relaxed from parallel spins. With the two compared states relaxed and with the full k-points, this state lies 0.4 meV per Np or V atom below parallel spins. The gap depends on the order: in r²SCAN and on the same k-points, another state, with a net moment of 2.0 μB per formula unit, has a gap that is 0.55 eV narrower. The list leaves out further states, from +0.3 up."]}}